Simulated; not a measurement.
{"formula": "Ga7BN8", "space_group": "Cm", "property": "Bader charges", "method": {"name": "r²SCAN, with Bader's analysis of the density", "program": "our DFT code", "known_error": "In our tests on over 100 crystals, our DFT code's and VASP's mean charges of an element differed by 0.01 e in the median, and by about 0.3 e at most, in perchlorates, where our DFT code's match a calculation with all the electrons."}, "notes": ["Sites are numbered by element in the order of the structure's list, and are given only where an element's atoms differ by 0.05 e or more.", "A Bader charge is not an oxidation state: in a salt it's usually smaller, and in an alloy it also counts how the atoms share the space.", "Our own script averages the atoms' charges, and gives any maximum of the density on a bond between two like atoms of a non-metal or metalloid to those atoms.", "The remaining notes are on the crystal's structure and ground state.", "The gap in r²SCAN is typically 20 to 30% too narrow, by our tests."], "values": {"mean_charges_e": {"Ga": 1.65, "B": 2.17, "N": -1.71}, "charges_of_unlike_sites_e": {"N1": -1.67, "N2": -1.78, "N3": -1.76, "N4": -1.67, "N5": -1.74, "N6": -1.67}, "mean_basin_volumes_Å3": {"Ga": 9.0, "B": 2.2, "N": 13.0}}, "structure": {"cell": {"a": 10.127, "b": 6.215, "c": 7.377, "beta": 133.1}, "sites": [["Ga", "2a", 0, 0, 0], ["Ga", "2a", 0.0972, 0, 0.6761], ["Ga", "2a", 0.5184, 0, 0.0025], ["Ga", "4b", 0.2661, 0.2506, 0.5136], ["Ga", "4b", 0.3446, 0.2446, 0.1737], ["B", "2a", 0.5934, 0, 0.6744], ["N", "2a", 0.3287, 0, 0.0038], ["N", "2a", 0.4301, 0, 0.6711], ["N", "2a", 0.792, 0, 0.9683], ["N", "2a", 0.9101, 0, 0.6752], ["N", "4b", 0.0777, 0.2775, 0.5267], ["N", "4b", 0.1548, 0.2452, 0.1754]], "relaxed_in": "r²SCAN", "starting_structure": "an ordered model of a disordered alloy, made by putting other elements into a structure from the Materials Project or the Crystallography Open Database and relaxing it with the learned potential PET-OMat"}, "ground_state": {"method": "r²SCAN", "program": "our DFT code", "energy_above_hull_meV_per_atom": 136, "magnetic_order": "none"}, "run_times": {"this_property": ["Our DFT code, r²SCAN single point with Bader charges (16 atoms, 245 k-points): 10 s on 16 vCPUs (AMD EPYC)."]}}